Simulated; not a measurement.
{"formula": "Li2CeYSe4", "space_group": "P2/m", "property": "electric field gradients and quadrupole couplings", "method": {"name": "r²SCAN", "program": "dft", "known_error": "In our tests on 74 crystals, none a known magnet or with a U, 83 quadrupole couplings lay typically 10% from the measured ones, but small ones can be far off, and in four salts with nearly degenerate d orbitals Fe's Mössbauer splittings were mostly 1.6 to 3 times too large."}, "notes": ["The gradients are for atoms at rest. Vzz is the tensor's principal value of largest size. A coupling is the size of eQVzz/h, for the isotope's tabulated quadrupole moment Q (Stone, IAEA, INDC(NDS)-0833, 2021). A site's number counts its element's sites in the structure's order.", "Spin–orbit coupling is left out, which can move the gradients at and beside Ce. In our tests it moved some heavy elements' by next to nothing, and Bi's in Bi₂Se₃ by over half.", "The gradients are those of the magnetic state, whose order, uneven filling of the orbitals or slight distortion can give a site a gradient or an asymmetry that the structure's symmetry forbids. Where it makes a site's atoms differ, the largest is given. An NQR line leaves out the hyperfine field of that order, which would split it.", "The remaining notes are on the crystal's structure and ground state.", "r²SCAN leaves the 4f electron of trivalent Ce at the Fermi level, which can make an insulator a metal. A partly filled 4f shell has several states in r²SCAN, and a calculation can end in one that is up to 0.1 eV per atom above the lowest.", "Beside the open 4f shell of trivalent Ce, Eu or Yb, the gap in r²SCAN usually opens at the 4f levels, and was 4 to 8 times too narrow in our tests on five oxides.", "r²SCAN can choose the wrong magnetic order, or give one to a crystal that really has none."], "caution": "The crystal's structure or ground state is in some doubt; see the notes after the results.", "values": {"sites": {"Li1": {"Vzz_1e21_V_per_m2": 0.02, "asymmetry": 0.14, "Vzz_axis": "at 62° to its shortest bond (to Se)", "isotope": "7Li", "quadrupole_coupling_size_MHz": 0.02, "highest_NQR_line_MHz": 0.01}, "Li2": {"Vzz_1e21_V_per_m2": 0.015, "asymmetry": 0.14, "Vzz_axis": "at 67° to its shortest bond (to Se)", "isotope": "7Li", "quadrupole_coupling_size_MHz": 0.015, "highest_NQR_line_MHz": 0.007}, "Ce": {"Vzz_1e21_V_per_m2": null}, "Y": {"Vzz_1e21_V_per_m2": 0.93, "asymmetry": 0.43}, "Se1": {"Vzz_1e21_V_per_m2": 2.94, "asymmetry": 0.21}, "Se2": {"Vzz_1e21_V_per_m2": -3.08, "asymmetry": 0.54}}}, "structure": {"cell": {"a": 6.93, "b": 4.155, "c": 7.205, "beta": 110.18}, "sites": [["Li", "1a", 0, 0, 0], ["Li", "1f", 0, 0.5, 0.5], ["Ce", "1e", 0.5, 0.5, 0], ["Y", "1g", 0.5, 0, 0.5], ["Se", "2m", 0.2433, 0, 0.7389], ["Se", "2n", 0.2473, 0.5, 0.2575]], "relaxed_in": "r²SCAN", "starting_structure": "a calculated one from the Alexandria database"}, "ground_state": {"method": "r²SCAN", "program": "dft", "energy_above_hull_meV_per_atom": 4, "magnetic_order": "ferromagnetic", "kind_of_order_is_decided_in_this_method": false}, "notes_on_the_results": {"notes": ["In 10²¹ V/m², Vzz comes out as +2.42 (asymmetry 0.36) at Ce. That isn't given as a value, since the f shell may be partly filled, and this calculation can't be relied on for which of its orbitals are filled.", "The remaining notes are on the crystal's structure and ground state.", "The magnetic order is undecided, since the lowest states are too close to rank with confidence.", "The gap depends on the order: in r²SCAN and on the same k-points, another state, with opposed spins and no net moment, has a gap that is 0.09 eV wider."]}, "run_times": {"this_property": ["r²SCAN single point with electric field gradients, 2 runs (8 atoms, 210 k-points, spin-polarised): 28 s to 2.8 min each on 16 vCPUs (Intel Xeon)."]}}